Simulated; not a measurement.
{"formula": "Hf4AgZn", "space_group": "P4/mmm", "property": "Bader charges", "method": {"name": "r²SCAN, with Bader's analysis of the density", "program": "our DFT code", "known_error": "In our tests on over 100 crystals, our DFT code's and VASP's mean charges of an element differed by 0.01 e in the median, and by about 0.3 e at most, in perchlorates, where our DFT code's match a calculation with all the electrons."}, "notes": ["A Bader charge is not an oxidation state: in a salt it's usually smaller, and in an alloy it also counts how the atoms share the space.", "Our own script averages the atoms' charges, and gives any maximum of the density on a bond between two like atoms of a non-metal or metalloid to those atoms.", "Electrons between the atoms, as in an electride, count as an atom's unless the density has a maximum there.", "The values leave out spin–orbit coupling."], "caution": "Some of these results are doubtful; see the notes after them.", "values": {"mean_charges_e": {"Hf": null, "Ag": -1.19, "Zn": -1.16}, "mean_basin_volumes_Å3": {"Hf": 18.4, "Ag": 23.4, "Zn": 20.2}, "electrons_outside_the_atoms_per_formula_unit": null}, "structure": {"cell": {"a": 3.22, "c": 11.565}, "sites": [["Hf", "2g", 0, 0, 0.3465], ["Hf", "2h", 0.5, 0.5, 0.1695], ["Ag", "1a", 0, 0, 0], ["Zn", "1d", 0.5, 0.5, 0.5]], "relaxed_in": "r²SCAN", "starting_structure": "a calculated one, made by putting other elements into a structure from the Materials Project or the Crystallography Open Database and relaxing it with the learned potential PET-OMat"}, "ground_state": {"method": "r²SCAN", "program": "our DFT code", "energy_above_hull_meV_per_atom": 0, "magnetic_order": "none"}, "notes_on_the_results": {"notes": ["The density has maxima away from the nuclei, whose 0.60 electrons per formula unit belong to no atom.", "Some are so faint that a small change of the density could remove them. Hf has +0.74 e with them and about +0.59 without, so its charge is not settled.", "The basins leave out 2% of the cell, where the density is under 0.001 electrons per bohr³ or belongs to no atom."]}, "run_times": {"this_property": ["Our DFT code, r²SCAN single point with Bader charges (6 atoms, 726 k-points): 38 s on 4 vCPUs (AMD EPYC)."]}}